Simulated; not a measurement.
{"formula": "Ag3Bi3SnS8", "space_group": "R-3m", "property": "dielectric response", "method": {"name": "r²SCAN perturbation theory, at 0 K", "program": "dft", "known_error": "In our tests of r²SCAN on salts of Pb or Bi, without spin–orbit coupling, the static permittivity was typically 17% from the measured one and up to 68% (12 crystals), and the electronic permittivity was typically 26% too low where it was over 10 (6 crystals)."}, "notes": ["The indices and the reflectance, at normal incidence, hold well below the gap and above the vibrations, and the polarisability is by Clausius and Mossotti's relation. A single permittivity is a mean over directions, and the single index and the reflectance follow from the mean electronic permittivity. The principal indices are listed lowest first, and the birefringence is their spread.", "Tensors have x along a and y in the plane of a and b, and a Born tensor is that of the atom at its site's listed position, with a row for each direction of the field. An element's sites are numbered in the structure's order.", "The listed frequencies are harmonic, at Γ and transverse, with each degenerate set given once. Stability away from Γ wasn't calculated.", "The remaining notes are on the crystal's structure and ground state.", "r²SCAN puts Cu's and Ag's filled d levels too high, so such a compound's gap is typically 0.6 to 1.1 eV too narrow, and can close.", "With spin–orbit coupling a gap in r²SCAN is usually too narrow, so it needn't be nearer the real one than the gap without."], "caution": "Some of these results are doubtful; see the notes after them.", "structure": {"cell": {"a": 7.962, "c": 19.09}, "sites": [["Ag", "9d", 0.5, 0, 0.5], ["Bi", "9e", 0.5, 0, 0], ["Sn", "3a", 0, 0, 0], ["S", "6c", 0, 0, 0.2481], ["S", "18h", 0.1522, 0.8478, 0.0801]], "relaxed_in": "r²SCAN", "starting_structure": "a calculated one from the Alexandria database"}, "values": {"static_permittivity": 58.6, "electronic_permittivity": 12.5, "ionic_permittivity": 46.1, "refractive_index": 3.54, "principal_refractive_indices": [3.125, 3.728, 3.728], "birefringence": 0.603, "reflectance_below_the_gap": 0.313, "electronic_polarisability_Å3_per_formula_unit": 66.2, "static_permittivity_tensor": [[79.0, 0, 0], [0, 79.0, 0], [0, 0, 17.8]], "electronic_permittivity_tensor": [[13.9, 0, 0], [0, 13.9, 0], [0, 0, 9.77]], "born_charges_e": [{"site": "Ag", "mean": 1.76, "tensor": [[1.76, 0, 0], [0, 1.51, 0.2], [0, 0.14, 2.01]]}, {"site": "Bi", "mean": 5.29, "tensor": [[7.01, 0, 0], [0, 6.15, 0.51], [0, 0.53, 2.7]]}, {"site": "Sn", "mean": 3.94, "tensor": [[5.06, 0, 0], [0, 5.06, 0], [0, 0, 1.72]]}, {"site": "S1", "mean": -3.57, "tensor": [[-4.01, 0, 0], [0, -4.01, 0], [0, 0, -2.69]]}, {"site": "S2", "mean": -2.99, "tensor": [[-3.4, -0.37, 0.9], [-0.37, -3.83, -0.52], [0.57, -0.33, -1.75]]}], "infrared_active_frequencies_cm-1": [42, 57, 59, 60, 65, 67, 77, 91, 106, 112, 129, 156, 194, 202, 228, 246, 250], "permittivity_that_each_adds": [2.28, 0.01, 0.23, 2.78, 8.88, 0.91, 0.34, 1.01, 22.1, 0.01, 5.63, 0.38, 0.32, 0.69, 0.0, 0.39, 0.05], "other_optical_frequencies_cm-1": [39, 48, 145, 192, 193, 195, 199, 207, 260, 267, 269], "highest_polar_longitudinal_frequency_cm-1": 268}, "ground_state": {"method": "r²SCAN", "program": "dft", "energy_above_hull_meV_per_atom": 8, "magnetic_order": "none"}, "notes_on_the_results": {"notes": ["The k-mesh may be coarse for the vibrations. It wasn't refined further, since a small error in their forces would change the static permittivity by under 4%.", "The least direct gap is only 1.22 eV in r²SCAN, whose gaps are usually too narrow, and spin–orbit coupling is left out, so the electronic permittivity and the figures that follow from it may be far off.", "Of the 46.1 that the ions add to the mean permittivity, 22.1 comes from the vibration at 106 cm⁻¹ (kinetic energy 48% S, 32% Bi and 21% Ag), 8.88 from that at 65 cm⁻¹ (55% Bi, 19% Ag, 16% Sn and 10% S) and 5.63 from that at 129 cm⁻¹ (51% S, 30% Sn and 10% Bi). The lowest vibration that adds 0.1 or more is at 42 cm⁻¹ (53% Bi and 40% Ag), and adds 2.28. The polar vibrations' mean frequency, weighted by what each adds and taken over inverse squares, is 81 cm⁻¹.", "The lowest optical vibration's kinetic energy is 60% Ag and 39% Bi, and the highest one's 100% S.", "The structure's symmetry forbids piezoelectricity."]}, "run_times": {"this_property": ["r²SCAN DFPT Γ-point phonons, permittivity and Born charges with their ground state (15 atoms, 4×4×4 k-mesh, further k-points of its own for the field's response): 3.3 min on 16 vCPUs (Intel Xeon)."]}}